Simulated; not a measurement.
{"formula": "MoO3", "space_group": "Pc", "property": "Seebeck coefficient against doping and temperature", "of": {"carriers": "electrons"}, "method": {"name": "Boltzmann equation at a constant relaxation time, on r²SCAN's bands with spin–orbit coupling", "program": "The DFT code and BoltzTraP2 26.3.1", "known_error": "In our only tests with gaps over 1 eV in r²SCAN, on three oxides and TiCoSb, whose gaps reach 2.2 eV, it fell short of all 14 measured coefficients, typically by a third."}, "notes": ["BoltzTraP2 interpolated the bands from 639 k-points that symmetry leaves distinct, and misses further points near the edges by about 3 meV.", "Each mass is that of one parabolic band with as many electrons and the same conductivity or Seebeck coefficient.", "The values without an axis are for grains of all orientations side by side. In so low a symmetry the axes are the conductivity's principal ones, which are found anew at each doping and temperature.", "While one sign of carrier conducts, the coefficient depends on how the relaxation time changes with energy, and not on its length. The second set of values has scattering in proportion to the density of states, which in doped crystals missed measurements by more, nearly always falling short, and sometimes had the wrong sign.", "Doping only moves the Fermi level in the static crystal's bands, which is crude at 10²¹ per cm³. Phonon drag and polarons are left out, and whether the crystal can be so doped or so heated isn't calculated.", "The remaining notes are on the crystal's structure and ground state.", "The gap in r²SCAN is typically 20 to 30% too narrow, by our tests."], "caution": "Some of these results are doubtful; see the notes after them.", "values": {"net_doping_per_cm3": [1e+18, 1e+19, 1e+20, 1e+21], "seebeck_coefficient_microvolt_per_K": {"300 K": [-637, -440, -249, -91], "600 K": [-736, -538, -342, -160], "900 K": [-788, -590, -392, -202]}, "seebeck_coefficient_with_scattering_by_density_of_states_microvolt_per_K": {"300 K": [-539, -343, -168, -39], "600 K": [-659, -461, -267, -96], "900 K": [-723, -525, -328, -145]}, "seebeck_coefficient_by_axis_microvolt_per_K": {"best conducting": {"300 K": [-616, -418, -230, -86], "600 K": [-724, -526, -331, -164], "900 K": [-791, -593, -396, -212]}, "second": {"300 K": [-648, -450, -256, -101], "600 K": [-754, -556, -358, -161], "900 K": [-789, -591, -392, -194]}, "third": {"300 K": [-667, -470, -275, -87], "600 K": [-734, -536, -339, -154], "900 K": [-783, -585, -387, -196]}}, "conductivity_over_relaxation_time_1e18_per_ohm_m_s": {"300 K": [0.023, 0.23, 2.2, 17], "600 K": [0.017, 0.17, 1.7, 14], "900 K": [0.013, 0.13, 1.3, 12]}, "conductivity_over_relaxation_time_by_axis_1e18_per_ohm_m_s": {"best conducting": {"300 K": [0.033, 0.33, 3.0, 20], "600 K": [0.021, 0.21, 2.0, 17], "900 K": [0.016, 0.16, 1.6, 14]}, "second": {"300 K": [0.02, 0.2, 2.0, 16], "600 K": [0.015, 0.15, 1.5, 14], "900 K": [0.012, 0.12, 1.2, 11]}, "third": {"300 K": [0.017, 0.17, 1.7, 16], "600 K": [0.015, 0.15, 1.5, 13], "900 K": [0.011, 0.11, 1.1, 10]}}, "fermi_level_above_the_conduction_band_bottom_eV": {"300 K": [-0.12, -0.06, 0.01, 0.1], "600 K": [-0.31, -0.19, -0.07, 0.07], "900 K": [-0.53, -0.35, -0.17, 0.02]}, "conductivity_mass_in_electron_masses": {"300 K": [1.2, 1.2, 1.3, 1.6], "600 K": [1.7, 1.7, 1.7, 2.0], "900 K": [2.1, 2.1, 2.2, 2.4]}, "seebeck_mass_in_electron_masses": {"300 K": [3.1, 3.1, 3.1, 3.2], "600 K": [3.3, 3.3, 3.3, 3.4], "900 K": [3.3, 3.3, 3.3, 3.2]}, "highest_power_factor_over_relaxation_time_1e10_W_per_m_K2_s": {"300 K": 17, "600 K": 37, "900 K": 48}, "doping_at_that_power_factor_per_cm3": {"300 K": 3e+20, "600 K": 9e+20, "900 K": 1e+21}, "seebeck_coefficient_at_that_power_factor_microvolt_per_K": {"300 K": -157, "600 K": -165, "900 K": -202}, "gap_of_these_bands_eV": 2.55}, "structure": {"cell": {"a": 5.341, "b": 5.375, "c": 9.215, "beta": 124.83}, "sites": [["Mo", "2a", 0, 0.2418, 0], ["Mo", "2a", 0.4997, 0.2448, 0.4857], ["O", "2a", 0.2611, 0.4668, 0.4858], ["O", "2a", 0.3242, 0.0316, 0.9849], ["O", "2a", 0.3841, 0.2579, 0.264], ["O", "2a", 0.7641, 0.2426, 0.7688], ["O", "2a", 0.8202, 0.4669, 0.0487], ["O", "2a", 0.8862, 0.0355, 0.5488]], "relaxed_in": "r²SCAN", "starting_structure": "a calculated one from the Materials Project"}, "ground_state": {"method": "r²SCAN", "program": "dft", "energy_above_hull_meV_per_atom": 15, "magnetic_order": "none"}, "notes_on_the_results": {"notes": ["The bands have a gap of 2.55 eV, against a gap of 2.60 eV without spin–orbit coupling.", "Within 0.3 eV of their bottom, the conduction bands have minima at a point near k = (0.31, 0, −0.64) (2 valleys, in one spin–orbit branch), at a point near k = (0, 0.31, 0.29) (2 valleys, in one spin–orbit branch, 0.03 eV higher), at a point near k = (0, 0.31, 0.29) (2 valleys, in one spin–orbit branch, 0.03 eV higher), at a point near k = (0, 0, 0.33) (2 valleys, in one spin–orbit branch, 0.08 eV higher) and further off at other points. Here k is in the reciprocal axes of the conventional cell. Valleys with a barrier of under 15 meV between them count as one. Where the coupling parts the spins, a valley that is named for a point may lie beside it.", "The highest power factor is sought among the dopings of 10¹⁷ to 10²¹ per cm³ that give the coefficient the carriers' own sign, and leave the Fermi level within 0.5 eV of the gap. At 900 K it is still rising at one of those limits.", "The remaining notes are on the crystal's structure and ground state.", "The crystal's relaxation began in space group P1 with 16 atoms in the primitive cell, and ended within 0.03 Å of the higher symmetry of space group Pc.", "The crystal lies 15 meV per atom above another structure of this formula, one from the Materials Project in space group P2_1/c."]}, "run_times": {"this_property": ["r²SCAN+SOC single point with band energies, 5 runs (16 atoms, 48 k-points): from 53 s (bands at 98 k-points) to 83 s (bands at 155 k-points) on 16 vCPUs (AMD EPYC), summing to 5.2 min.", "BoltzTraP2, band interpolation and Boltzmann transport (16 atoms, 38 bands, 639 irreducible k-points): 22 s on 4 vCPUs (AMD EPYC).", "BoltzTraP2, band interpolation and search for valleys (16 atoms, 38 bands, 639 irreducible k-points): 11 s on 4 vCPUs (AMD EPYC).", "Together these used 85 vCPU-minutes."]}}